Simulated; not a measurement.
{"formula": "Hf2Cr4Al3C3", "space_group": "C2/c", "property": "magnetic moments under pressure", "method": {"name": "r²SCAN, from cells of slightly less and more volume with the shape and atoms relaxed, at 0 K", "program": "dft", "known_error": "In our tests of r²SCAN on three strongly magnetic metals, the net moment's fall with pressure was within 12% of the measured one in two of them, but three times too small in YFe₂, and in 29 crystals whose d ln m/d ln V was 1 or more, another meta-GGA found no magnetic order in half, and typically differed by a factor of two in the rest."}, "notes": ["r²SCAN can give V, Cr or Mn moments that are too large, or that the real metal lacks, and may then make it far too soft. In one test, on ten metals in which a third or more of the atoms were of those elements and had at least 1 μB, three bulk moduli were 24 to 43% below the measured ones, and the rest within 18%.", "The values leave out spin–orbit coupling.", "The remaining notes are on the crystal's structure and ground state.", "r²SCAN puts the magnetic metals Cr, Fe and Co too low in energy beside many of their compounds, so one that has been made can seem unstable, most of all where that element is among its competing phases.", "r²SCAN can give a metal moments that are too large, or that the real one lacks, and can choose the wrong order."], "structure": {"cell": {"a": 9.003, "b": 5.204, "c": 13.201, "beta": 103.33}, "sites": [["Hf", "8f", 0.0431, 0.0813, 0.8881], ["Cr", "8f", 0.1087, 0.4108, 0.0764], ["Cr", "8f", 0.2273, 0.4188, 0.4236], ["Al", "4e", 0, 0.4294, 0.25], ["Al", "8f", 0.2429, 0.158, 0.2501], ["C", "4c", 0.25, 0.25, 0], ["C", "8f", 0.0854, 0.256, 0.4998]], "relaxed_in": "r²SCAN", "starting_structure": "a calculated one from the Open Quantum Materials Database"}, "values": {"log_moment_slope_with_log_volume": 3.22, "hydrostatic_bulk_modulus_GPa": 152}, "ground_state": {"method": "r²SCAN", "program": "dft", "energy_above_hull_meV_per_atom": 45, "magnetic_order": "antiferromagnetic"}, "notes_on_the_results": {"notes": ["With 2% less and more volume (steps of 0.02 in ln V), and the shape and atoms relaxed, in the same magnetic order, the pressure changes by +3.22 and −2.87 GPa, which is a bulk modulus of 152 GPa. Each 1% of volume changes a by 0.34%, b by 0.33% and c by 0.33%, and the angles too.", "The integral of the spin density's size, which is 0.59 μB per atom, changes by −6.29% when squeezed and by +6.59% when stretched, so d ln m/d ln V is 3.22."]}, "run_times": {"this_property": ["r²SCAN relaxation in a fixed cell, 7 runs (24 atoms, 297 k-points, spin-polarised): from 3.2 min (2 steps) to 10 min (4 steps) on 16 vCPUs (Intel Xeon), summing to 42 min."]}}